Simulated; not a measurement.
{"formula": "CsSrMoF6", "space_group": "Imma", "property": "effective masses", "method": {"name": "r²SCAN+U without spin–orbit coupling or phonons, as the bare bands' conductivity masses, averaged over each edge's carriers at 300 K", "program": "The DFT code and BoltzTraP2 26.3.1"}, "notes": ["A carrier's mass is the harmonic mean over directions.", "The distance to the next band is the least at one k-point, among the states within 0.1 eV of the edge.", "A density-of-states mass is that of one band with both spins which would hold as many carriers.", "The moments are held in their order, which a real crystal may have lost at 300 K. Another order, even of nearly the same energy, can halve or double a heavy mass.", "Values are capped at 50 mₑ. A heavier mass is only rough, and the interpolation's noise can make it far too light.", "These masses can depend strongly on the U, and with the same U two codes differed by a quarter in one of our tests. Real carriers in such a crystal may hop as small polarons, which are left out.", "Coordinates of k are in the reciprocal axes of the conventional cell.", "The remaining notes are on the crystal's structure and ground state.", "The gap in r²SCAN+U may be too narrow, but a U on Mo or W can also open a gap in a crystal that is really a metal.", "r²SCAN+U can choose the wrong magnetic order, or give one to a crystal that really has none."], "caution": "Some of these results are doubtful; see the notes after them.", "values": {"electron_mass_mₑ": 1.3, "electron_masses_by_direction_mₑ": {"along a": 0.57, "along c": 3.4, "along b": 5.8}, "electron_density_of_states_mass_mₑ": 1.2, "effective_density_of_conduction_states_at_300_K_per_cm3": 3.2e+19, "conduction_bottom_at": "Γ", "distance_to_the_next_conduction_band_of_its_spin_eV": 0.78, "distance_to_the_conduction_bottom_of_the_other_spin_eV": 0.2, "hole_mass_mₑ": "over 50", "hole_masses_by_direction_mₑ": {"along b": "over 50", "along a": "over 50", "along c": "over 50"}, "hole_density_of_states_mass_mₑ": 22, "effective_density_of_valence_states_at_300_K_per_cm3": 2.6e+21, "valence_top_at": "zone-boundary point k = (0.5, 0, 0.5)", "distance_to_the_next_valence_band_of_its_spin_eV": 0.0, "distance_to_the_valence_top_of_the_other_spin_eV": 2.57}, "structure": {"cell": {"a": 7.692, "b": 8.159, "c": 10.779}, "sites": [["Cs", "4e", 0, 0.25, 0.6018], ["Sr", "4a", 0, 0, 0], ["Mo", "4c", 0.25, 0.25, 0.25], ["F", "4e", 0, 0.25, 0.1748], ["F", "4e", 0, 0.25, 0.8888], ["F", "16j", 0.2244, 0.0725, 0.3827]], "relaxed_in": "r²SCAN+U (U = 2.7 eV on Mo)", "starting_structure": "a calculated one from the Alexandria database"}, "ground_state": {"method": "r²SCAN+U", "program": "dft", "energy_above_hull_meV_per_atom": 33, "magnetic_order": "ferromagnetic", "kind_of_order_is_decided_in_this_method": false}, "notes_on_the_results": {"notes": ["The valence band comes within 0.02 eV of its top at Γ too.", "Holes, whose edge lies at the zone-boundary point k = (0.5, 0, 0.5): 110 mₑ along b, 140 along a and 150 along c, with a harmonic mean of 130. Their band comes within 0.02 eV of that edge at Γ, where the gap counts as direct. Their density-of-states mass, that of one band with both spins which would hold as many carriers as all their valleys do, is 22.2 mₑ. At the edge's own wavevector, the next band of its spin lies 0.04 eV lower. Among the states within 0.1 eV of the edge, that vertical distance falls to zero. The other spin's edge lies about 2.57 eV lower.", "HSE06 puts a band edge in another valley, so the masses may differ from these.", "HSE06 puts the conduction bottom in the other spin, so the electrons' masses may differ from these.", "The remaining notes are on the crystal's structure and ground state.", "The magnetic order is undecided, since the lowest states are too close to rank with confidence.", "The gap depends on the order: in r²SCAN+U and on the same k-points, another state, with opposed spins and no net moment, has a gap that is 0.08 eV wider."], "on_the_method": {"known_error": "We have no test on magnets or on bands as narrow as its holes', whose masses depend strongly on the functional and the U, and whose real carriers often hop as small polarons."}}, "run_times": {"this_property": ["r²SCAN+U single point with band energies, 5 runs (18 atoms, 128 k-points, spin-polarised): from 24 s (bands at 38 k-points) to 91 s (bands at 320 k-points) on 16 vCPUs (Intel Xeon), summing to 5.5 min.", "BoltzTraP2, band interpolation and Boltzmann transport (18 atoms, 5 bands, 427 irreducible k-points): 4 s on 4 vCPUs (Intel Xeon).", "Together these used 89 vCPU-minutes."]}}